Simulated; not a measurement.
{"formula": "Ag4In5Ga", "space_group": "C2/m", "property": "electric field gradients and quadrupole couplings", "method": {"name": "r²SCAN", "program": "dft", "known_error": "In our tests on 74 crystals, 83 quadrupole couplings of various elements lay typically 10% from the measured ones, and within 25% four times in five, though small ones can be far off."}, "notes": ["The gradients are for atoms at rest. Vzz is the tensor's principal value of largest size. A coupling is the size of eQVzz/h, for the isotope's tabulated quadrupole moment Q (Stone, IAEA, INDC(NDS)-0833, 2021). A site's number counts its element's sites in the structure's order.", "Spin–orbit coupling is left out, which can move the gradients at and beside In. In our tests it moved some heavy elements' by next to nothing, and Bi's in Bi₂Se₃ by over half."], "structure": {"cell": {"a": 15.421, "b": 3.301, "c": 8.845, "beta": 105.53}, "sites": [["Ag", "4i", 0.1205, 0, 0.3146], ["Ag", "4i", 0.457, 0, 0.2408], ["In", "2a", 0, 0, 0], ["In", "4i", 0.3144, 0, 0.3947], ["In", "4i", 0.3131, 0, 0.9227], ["Ga", "2c", 0, 0, 0.5]], "relaxed_in": "r²SCAN", "starting_structure": "a calculated one from the Alexandria database"}, "values": {"sites": {"Ag1": {"Vzz_1e21_V_per_m2": 4.38, "asymmetry": 0.21}, "Ag2": {"Vzz_1e21_V_per_m2": -3.08, "asymmetry": 0.49}, "In1": {"Vzz_1e21_V_per_m2": -10.1, "asymmetry": 0.2, "isotope": "115In", "quadrupole_coupling_size_MHz": 189, "highest_NQR_line_MHz": 31.3}, "In2": {"Vzz_1e21_V_per_m2": -4.87, "asymmetry": 0.76, "isotope": "115In", "quadrupole_coupling_size_MHz": 90.9, "highest_NQR_line_MHz": 14.4}, "In3": {"Vzz_1e21_V_per_m2": -3.72, "asymmetry": 0.09, "isotope": "115In", "quadrupole_coupling_size_MHz": 69.4, "highest_NQR_line_MHz": 11.6}, "Ga": {"Vzz_1e21_V_per_m2": -7.89, "asymmetry": 0.24, "Vzz_axis": "at 42° to its shortest bond (to Ag)", "isotope": "69Ga", "quadrupole_coupling_size_MHz": 32.6, "highest_NQR_line_MHz": 16.5}}}, "ground_state": {"method": "r²SCAN", "program": "dft", "energy_above_hull_meV_per_atom": 84, "magnetic_order": "none"}, "notes_on_the_results": {"notes": ["By Löwdin's projections, Ga's p orbital along the axis of Vzz holds 0.95 electrons, and the two across it 0.64 each on average. These counts move charge from anions to cations, so they compare only between sites with like neighbours, and to about 0.03 electron. In our tests such counts followed large changes of a gradient, but not always those of about 10%.", "At Ag1, Ag2, In1, In2 and In3, a coarser mesh of k-points may change the gradient by up to a quarter, or by 0.04 × 10²¹ V/m² where it is small."]}, "run_times": {"this_property": ["r²SCAN single point with electric field gradients, 2 runs (10 atoms): 22 s (960 k-points) and 51 s (2,430 k-points) on 16 vCPUs (AMD EPYC).", "r²SCAN single point (10 atoms, 480 k-points): 22 s on 16 vCPUs (AMD EPYC).", "Together these used 25 vCPU-minutes."]}}